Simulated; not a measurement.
{"formula": "LaAu3In", "space_group": "Cmcm", "property": "orbital make-up of the electronic states", "method": {"name": "r²SCAN, with Löwdin's projections of the states", "program": "our DFT code", "known_error": "In our tests on 61 crystals, our DFT code and VASP agreed within 0.05 eV on a centre and 1 point on a share nine times in ten, but another choice of orbitals often changes a share by 10 to 60% of itself, and typically moves a centre by 0.1 eV, or by 0.3 for an early metal's d and 0.7 for a metal's p."}, "notes": ["Our DFT code projects the states on free atoms' orbitals, made orthogonal by Löwdin's method, and our own script averages over energy, so counts and shares are approximate.", "A shell's centre is the mean energy of the middle 80% of its filled states, over all its element's atoms, and its marks are the means around their 10% and 90% points. Its count includes its share of the bonds, so a formally empty shell has one too.", "Energies are from the Fermi level, and states are counted down to −12 eV, or −17 for La 5d, In 5s and In 5p. A shell may have gaps between its marks, so its centre is a mean and needn't be a level. Weight in a distant band can pull a mark far out, and the centre too.", "Densities of states are of both spins, and are converged to about 5%, except beside narrow peaks and in dips. Those at the Fermi level are averaged over about 0.1 eV, so beside a steep edge they take in its tail.", "The rest of the states lies in shells that aren't named, such as most elements' outer s, or in no orbital, as between the atoms. Most metals' empty p shells aren't projected on, so their neighbours' counts and shares take in part of that weight.", "The d shell of La is wide enough to take in part of the neighbours' states, so its weight in the filled states and at the Fermi level can be too high.", "The f shell of La is empty in the free atom, so its count is mixed in from other states, and its weight in the filled states and at the Fermi level depends much on the projection.", "These states are calculated without spin–orbit coupling, which would split Au 5d and In 5p."], "structure": {"cell": {"a": 3.811, "b": 27.567, "c": 4.422}, "sites": [["La", "4c", 0, 0.0788, 0.25], ["Au", "4c", 0, 0.3715, 0.25], ["Au", "4c", 0, 0.4709, 0.25], ["Au", "4c", 0, 0.6921, 0.25], ["In", "4c", 0, 0.7918, 0.25]], "relaxed_in": "r²SCAN", "starting_structure": "a calculated one from the Alexandria database"}, "values": {"filled_shells": {"La 5d": {"electrons_per_atom": 2.1, "centre_eV": -2.84, "lower_mark_eV": -6.1, "upper_mark_eV": -0.3}, "La 4f": {"electrons_per_atom": 0.2, "centre_eV": -2.4, "lower_mark_eV": -5.6, "upper_mark_eV": -0.2}, "Au 5d": {"electrons_per_atom": 9.6, "centre_eV": -4.8, "lower_mark_eV": -6.1, "upper_mark_eV": -3.4}, "In 5s": {"electrons_per_atom": 1.4, "centre_eV": -5.2, "lower_mark_eV": -8.4, "upper_mark_eV": -1.0}, "In 5p": {"electrons_per_atom": 2.0, "centre_eV": -3.62, "lower_mark_eV": -7.3, "upper_mark_eV": -0.3}}, "states_at_the_fermi_level_per_eV_per_atom": 0.49, "mean_states_per_eV_per_atom_in_ranges_from_the_fermi_level": {"−1.5 to 0 eV": 0.38, "−0.3 to 0 eV": 0.5, "0 to 0.3 eV": 0.47, "0 to 1.5 eV": 0.61}, "shares_at_the_fermi_level_percent": {"La 5d": 33, "In 5p": 24, "Au 5d": 8, "La 4f": 5, "In 5s": 4, "the rest": 27}, "states_at_the_fermi_level_per_eV_per_atom_of_its_element": {"La 5d": 0.8, "La 4f": 0.12, "Au 5d": 0.064, "In 5s": 0.1, "In 5p": 0.59}}, "ground_state": {"method": "r²SCAN", "program": "our DFT code", "energy_above_hull_meV_per_atom": 57, "magnetic_order": "none"}, "notes_on_the_results": {"notes": ["Within 1.5 eV of the Fermi level the density of states, per eV and atom and averaged over about 0.1 eV, is highest (0.90) at the upper end of that range. Within 1.5 eV of the Fermi level it is lowest (0.29) at −0.95 eV."]}, "run_times": {"this_property": ["Our DFT code, r²SCAN single point with density of states (10 atoms, 800 k-points, 4,335-point k-mesh for the density of states): 78 s on 16 vCPUs (AMD EPYC)."]}}